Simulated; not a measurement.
{"formula": "TaWO6", "space_group": "Fm-3m", "property": "Bader charges", "method": {"name": "r²SCAN, with Bader's analysis of the density", "program": "our DFT code", "known_error": "In our tests on over 100 crystals, our DFT code's and VASP's mean charges of an element differed by 0.01 e in the median, and by about 0.3 e at most, in perchlorates, where our DFT code's match a calculation with all the electrons."}, "notes": ["A Bader charge is not an oxidation state: in a salt it's usually smaller, and in an alloy it also counts how the atoms share the space.", "Our own script averages the atoms' charges, and gives any maximum of the density on a bond between two like atoms of a non-metal or metalloid to those atoms.", "Electrons between the atoms, as in an electride, count as an atom's unless the density has a maximum there.", "The values leave out spin–orbit coupling.", "The remaining notes are on the crystal's structure and ground state.", "Without a U, r²SCAN can turn an insulating oxide or halide with moments into a metal.", "r²SCAN can give a metal moments that are too large, or that the real one lacks, and can choose the wrong order."], "values": {"mean_charges_e": {"Ta": 3.11, "W": 3.26, "O": -1.06}, "mean_basin_volumes_Å3": {"Ta": 9.0, "W": 8.5, "O": 15.5}}, "structure": {"cell": {"a": 7.719}, "sites": [["Ta", "4a", 0, 0, 0], ["W", "4b", 0.5, 0.5, 0.5], ["O", "24e", 0.2544, 0, 0]], "relaxed_in": "r²SCAN", "starting_structure": "a calculated one from the Alexandria database"}, "ground_state": {"method": "r²SCAN", "program": "our DFT code", "energy_above_hull_meV_per_atom": 160, "magnetic_order": "ferromagnetic"}, "notes_on_the_results": {"notes": ["The basins leave out 4% of the cell, where the density is under 0.001 electrons per bohr³."]}, "run_times": {"this_property": ["Our DFT code, r²SCAN single point with Bader charges (8 atoms, 9×9×9 k-mesh, spin-polarised): 23 s on 4 vCPUs (AMD EPYC)."]}}